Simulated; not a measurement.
{"formula": "Sr3Mg2Bi4", "space_group": "C2/m", "property": "relaxed structure and formation energy", "method": {"name": "r²SCAN+rVV10", "program": "our DFT code"}, "notes": ["A learned potential took the relaxation's first steps, and DFT finished it. No distortion of lower symmetry was looked for, except any that an order of spins or orbitals brings, so the crystal may be unstable against one.", "The values with spin–orbit coupling rest on a further run, with no atom moved. All the others leave it out. In our tests on six compounds, our DFT code and VASP differed by 0.01 eV per atom on average in the coupling's effect on the formation energy.", "The hull is built from a list of measured and predicted phases of these elements, in the same method. Most of those were relaxed by a learned potential and then loosely by DFT, which in a few left the potential's cell as it was.", "Without spin–orbit coupling, which lowers free atoms of Tl, Pb, Bi and Po, the cohesive energy is too high.", "The states at the Fermi level are averaged over about 0.1 eV.", "A label such as Sr1 counts that element's sites, in the structure's order.", "The formation energy is relative to fcc Sr (ferromagnetic in r²SCAN+rVV10, unlike the real metal; the moments lower that metal by about 8 meV per Sr atom), hcp Mg and rhombohedral Bi.", "Our list of phases has no other structure of this formula, so none was compared."], "values": {"formation_energy_eV_per_atom": -0.848, "energy_above_hull_meV_per_atom": 25, "cohesive_energy_eV_per_atom": 3.03, "band_gap_eV": 0.0, "states_at_fermi_level_per_eV_per_atom": 0.17, "unenhanced_sommerfeld_coefficient_mJ_per_K2_per_mol_of_atoms": 0.41, "density_g_per_cm3": 6.35, "volume_Å3_per_atom": 33.32, "magnetic_order": "none", "formation_energy_with_spin_orbit_eV_per_atom": -0.837, "band_gap_with_spin_orbit_eV": 0.0, "states_at_fermi_level_with_spin_orbit_per_eV_per_atom": 0.18, "dimensions_of_bonding": 3, "is_polar": false, "nearest_neighbours_Å": {"Mg–Bi": 2.93, "Sr–Bi": 3.36}, "neighbours": {"Sr1": "6 Bi (4 at 3.36 and 2 at 3.39 Å) and 4 Mg at 3.93 Å", "Sr2": "7 Bi at 3.44 to 3.74 Å and 3 Mg (1 at 3.74 and 2 at 3.81 Å)", "Mg": "4 Bi (1 at 2.93, 2 at 2.94 and 1 at 3.01 Å), 2 Mg at 3.45 Å and 5 Sr (1 at 3.74, 2 at 3.81 and 2 at 3.93 Å)", "Bi1": "3 Mg (1 at 2.93 and 2 at 2.94 Å) and 4 Sr (1 at 3.39, 1 at 3.44 and 2 at 3.49 Å)", "Bi2": "1 Mg at 3.01 Å, 1 Bi at 3.04 Å and 6 Sr (2 at 3.36, 2 at 3.50 and 2 at 3.74 Å)"}, "lowest_mixture_of_other_formulas": [{"formula": "SrMg2Bi2", "space_group": "P-3m1", "share_of_atoms": 0.556, "formation_energy_eV_per_atom": -0.753, "structure_is_from": "the Materials Project"}, {"formula": "Sr11Bi10", "space_group": "I4/mmm", "share_of_atoms": 0.359, "formation_energy_eV_per_atom": -1.06, "structure_is_from": "the Materials Project"}, {"formula": "Sr2Bi3", "space_group": "Pnna", "share_of_atoms": 0.086, "formation_energy_eV_per_atom": -0.855, "structure_is_from": "the Materials Project"}], "energy_above_that_mixture_meV_per_atom": 25}, "structure": {"cell": {"a": 17.382, "b": 4.798, "c": 7.758, "beta": 112.01}, "sites": [["Sr", "2a", 0, 0, 0], ["Sr", "4i", 0.1379, 0, 0.5753], ["Mg", "4i", 0.3242, 0, 0.0195], ["Bi", "4i", 0.2097, 0, 0.2175], ["Bi", "4i", 0.4987, 0, 0.3028]], "relaxed_in": "r²SCAN+rVV10", "before_relaxation": {"source": "a calculated one from the Alexandria database", "space_group": "C2/m", "cell": {"a": 17.552, "b": 4.857, "c": 7.817, "beta": 111.73}, "sites": [["Sr", "2a", 0, 0, 0], ["Sr", "4i", 0.1369, 0, 0.582], ["Mg", "4i", 0.3247, 0, 0.0189], ["Bi", "4i", 0.2095, 0, 0.221], ["Bi", "4i", 0.5, 0, 0.3012]]}}, "notes_on_the_results": {"notes": ["The relaxed crystal is itself among the listed phases, one from Alexandria.", "No moments survive from a start with parallel spins.", "It has no gap, as the valence and conduction bands overlap, by at least 0.44 eV.", "With spin–orbit coupling it has no gap, as the valence and conduction bands overlap by at least 0.35 eV. Without it there is none, as they overlap by at least 0.44 eV. The two overlaps come from different k-points, so a change in them needn't all be the coupling's."], "on_the_method": {"known_error": "On compounds with a large volume per atom in our tests, it missed measured formation enthalpies by 0.06 eV per atom and volumes by 1.7% on average. Its competing phases and elements may have used any of our builds. Put on one zero, their energies agreed within 0.13 meV per atom in nine of ten, but about one magnetic run in fifty ended in another state."}}, "run_times": {"relaxation_and_ground_state": ["The learned potential PET-MAD, first guess at the structure, which DFT may not use (9 atoms): 14 s on 4 vCPUs (Intel Xeon).", "Our DFT code, r²SCAN+rVV10 single point, 2 runs (9 atoms): 13 s (135 k-points, light settings) and 16 s (36 k-points, spin-polarised) on 4 vCPUs (AMD EPYC).", "Our DFT code, r²SCAN+rVV10 single point, 2 runs (9 atoms): 10 s (135 k-points, spin-polarised, light settings) and 12 s (360 k-points) on 16 vCPUs.", "Our DFT code, r²SCAN+rVV10 relaxation (9 atoms, 135 k-points, 6 steps): 16 s on 16 vCPUs (AMD EPYC).", "Our DFT code, r²SCAN+rVV10 single point with band energies, 3 runs (9 atoms, 160 k-points): from 9 s (bands at 27 k-points) to 17 s (bands at 214 k-points) on 16 vCPUs (AMD EPYC), summing to 38 s.", "Our DFT code, r²SCAN+rVV10 single point with density of states (9 atoms, 72 k-points, 576-point k-mesh for the density of states): 13 s on 16 vCPUs (AMD EPYC).", "Our DFT code, r²SCAN+rVV10+SOC single point with density of states (9 atoms, 72 k-points, 576-point k-mesh for the density of states): 32 s on 16 vCPUs (AMD EPYC).", "Our DFT code, r²SCAN+rVV10+SOC single point with band energies (9 atoms, 72 k-points, bands at 13 k-points): 15 s on 16 vCPUs (AMD EPYC).", "Together these used 39 vCPU-minutes."]}}